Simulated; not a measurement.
{"formula": "K2Ga4O7", "space_group": "P-31m", "property": "orbital make-up of the electronic states", "method": {"name": "r²SCAN, with Löwdin's projections of the states", "program": "our DFT code", "known_error": "In our tests on 61 crystals, our DFT code and VASP agreed within 0.05 eV on a centre and 1 point on a share nine times in ten, but another choice of orbitals often changes a share by 10 to 60% of itself, and typically moves a centre by 0.1 eV, or by 0.3 for an early metal's d and 0.7 for a metal's p."}, "notes": ["Our DFT code projects the states on free atoms' orbitals, made orthogonal by Löwdin's method, and our own script averages over energy, so counts and shares are approximate.", "A shell's centre is the mean energy of the middle 80% of its filled states, over all its element's atoms, and its marks are the means around their 10% and 90% points. Its count includes its share of the bonds, so a formally empty shell has one too.", "What a shell has below the lowest energy that is counted, as in the 2s bands of N, O and F, is left out, so its count can be short.", "Energies are from the valence-band top, and states are counted down to −12 eV, or −17 for K 3p and Ga 4s. A shell may have gaps between its marks, so its centre is a mean and needn't be a level. Weight in a distant band can pull a mark far out, and the centre too.", "The shares of the highest filled and the lowest empty state are means over any states that are degenerate with them. Those within 0.3 eV can differ, since a flatter band nearby can outweigh that state.", "The remaining notes are on the crystal's structure and ground state.", "The gap in r²SCAN is typically 20 to 30% too narrow, by our tests."], "caution": "Some of these results are doubtful; see the notes after them.", "structure": {"cell": {"a": 5.122, "c": 6.801}, "sites": [["K", "2c", "1/3", "2/3", 0], ["Ga", "2d", "1/3", "2/3", 0.5], ["Ga", "2e", 0, 0, 0.2709], ["O", "1a", 0, 0, 0], ["O", "6k", 0.352, 0, 0.337]], "relaxed_in": "r²SCAN", "starting_structure": "a calculated one, made by putting other elements into a structure from the Materials Project or the Crystallography Open Database and relaxing it with the learned potential PET-OMat"}, "values": {"filled_shells": {"K 3p": {"electrons_per_atom": 5.9, "centre_eV": -12.03, "lower_mark_eV": -12.8, "upper_mark_eV": -11.5}, "Ga 4s": {"electrons_per_atom": 0.5, "centre_eV": -5.15, "lower_mark_eV": -6.6, "upper_mark_eV": -3.0}, "Ga 4p": {"electrons_per_atom": 0.8, "centre_eV": -2.95, "lower_mark_eV": -4.9, "upper_mark_eV": -1.3}, "O 2p": {"electrons_per_atom": 5.0, "centre_eV": -1.74, "lower_mark_eV": -4.7, "upper_mark_eV": -0.2}}, "shares_within_0.3_eV_of_the_valence_band_top_percent": {"O 2p": 96, "the rest": 3}, "shares_within_0.3_eV_of_the_conduction_band_bottom_percent": {"Ga 4s": 32, "O 2p": 10, "Ga 4p": 1, "the rest": 57}, "shares_of_the_highest_filled_state_percent": {"O 2p": 97, "the rest": 3}, "shares_of_the_lowest_empty_state_percent": {"Ga 4s": 32, "O 2p": 6, "the rest": 62}}, "ground_state": {"method": "r²SCAN", "program": "our DFT code", "energy_above_hull_meV_per_atom": 0, "magnetic_order": "none"}, "notes_on_the_results": {"notes": ["The highest energy at which K 3p holds most of the states is −11.41 eV, and the next band begins 4.80 eV above that.", "The rest of the states lies in shells that aren't named, such as most elements' outer s, or in no orbital, as between the atoms. At the conduction-band bottom it is so large that the named shells are a poor description. Most metals' empty p shells aren't projected on, so their neighbours' counts and shares take in part of that weight."]}, "run_times": {"this_property": ["Our DFT code, r²SCAN single point with density of states (13 atoms, 144 k-points, 1,352-point k-mesh for the density of states): 16 s on 16 vCPUs (Intel Xeon)."]}}